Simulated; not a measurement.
{"series": "Guests put into the same voids of amorphous TiSi, in which only the guest changes", "guest": "Li", "host": "amorphous TiSi", "what": "One extra Li atom, put in turn into each cell's roomiest void and the roomiest that lies 4.5 Å or more from that, and the lowest way that was found out of the place in which it comes to rest. That can be the site of a host atom, which it has pushed away. These are single hops, often uphill or with neighbours moving too, and not a path across the film.", "method": "Plane-wave PAW DFT in our DFT code, in neutral cells at the host's own lattice, with a Gaussian smearing of 0.1 eV and no vibrational terms. r²SCAN relaxed the atoms to about 0.025 eV/Å, and ran climbing-image elastic bands to 0.06, at the one k-point (¼, ¼, ¼) and without the program's default test that a top has only one unstable direction. Its energies are single points with a search for lower electronic states, on a shifted 2×2×2 mesh, with a smooth cutoff centred on 510 eV, and are extrapolated to no smearing. PBEsol and RPBE have the same structures, scaled to the host's volume in that functional, with no relaxation or search of their own, so a very low barrier can come out negative. They start from r²SCAN's state, or for a foreign guest from V to Ni afresh, with a moment on it.", "search": "The learned potential PET-MAD-S 1.6 let the guest fall, up to six times, to any lower state that it found within 2 Å or behind a barrier under 0.3 eV. It then pulled it in up to 16 directions until it rested in a well 2 Å or more away, and relaxed up to six of those paths. r²SCAN ran up to four of the lowest. From r²SCAN's start, another learned potential then made bands to up to 32 points around the guest, and r²SCAN ran up to three of the lowest. Where r²SCAN met a lower start, both searches proposed again from there, for up to six rounds in all. r²SCAN's lowest band from the last start that moves the guest 1.8 Å or more is given, with any that ends in a well preferred. In 1 of the voids a like guest's result pointed to a much lower path or site, so its path, or its whole structure with this guest in its place, was tried too, with more rounds from any lower start. ", "definitions": "The solution energy is the cell's with the guest, less the host's and that of an atom of the guest's element. Where the host relaxed to a lower state once the guest was taken out, that state is the reference (host_settled_by_eV). The barrier is the path's top over its start, and the top over the element is the sum of those two. Any settling of the glass along the path counts in its top and end. An element's reference is its crystal, relaxed in each functional: body-centred cubic Li. A rate is (kT/h) exp(−barrier/kT), with that prefactor assumed, for a guest that is already at the start. It ignores the hop back, and so is no rate of diffusion. Neighbours lie within 0.45 Å of the sum of the two covalent radii. Charges and volumes are Bader's, and are null where the program warned of unstable basins at or beside the guest, and for Be, whose charges proved erratic. Moments are Hirshfeld's, and in a host that is otherwise no magnet a small one on the cell alone may be an artefact. atoms_near lists those within 3.6 Å of the guest, by their x, y and z from it in Å. band is at the one k-point, and gives each image's distance of the guest from its start in Å, and its energy in eV. Of the other bands, an unfinished one was usually stopped as too high, so its top is no saddle, and one to no well ends under 0.05 eV below its top. band's_warnings are the program's own codes. estimated_change_at_a_relaxed_volume_eV comes from the pressures and the bulk modulus, and isn't included in any value.", "lab_check": "This missed its check. It rests on three loose measurements of Cu's activation energy, with a mark of 25% on average. The last probably includes the energy of solution, and our mean top over the element is 58% under it. We found no value that we could use for amorphous Ta–N, Ta–Si–N, Ti–Si–N, W–N or a carbide. In 32 scored cases in metallic glasses the same barrier was on average 53% off, and too low in all. So these single hops' barriers and rates shouldn't be taken for those of long-range diffusion. No solution energy was checked.", "known_errors": "Sites differ, so in nitrides and carbides a case's mean solution energy has a standard error of about 0.24 eV (34% of its typical size), and its mean barrier one of 0.23 eV (18%). In other hosts those are 0.16 eV (26%) and 0.18 eV (16%). A missed path leaves a barrier too high, and a missed site leaves a solution energy too high and usually its barrier too low. A settling of the glass that no run exposed counts as binding, and leaves a solution energy too low. The later rounds of the search lowered the first round's top by over 0.1 eV in 161 of 791 voids. In 5% of hops the motion across the top is chiefly the host's, so the barrier of the guest's own step may differ. In 15 cases, a search twice as hard from another seed moved 90 solution energies by a mean of 0.24 eV (31% of their mean size): 22 down and 14 up by over 0.1 eV, and at worst by 2.0. It moved 88 barriers by a mean of 0.29 eV (22% of their mean size): 22 down and 24 up by over 0.1 eV, and at worst by 2.5. It moved those 15 cases' mean barriers by a mean of 0.16 eV (12% of their mean size). Going from the one k-point to the mesh moved 1309 barriers of voids and vacancies by a mean of 0.05 eV (5% of their mean size), and a 3×3×3 mesh then moved 16 voids' barriers by a mean of 0.02 eV (1% of their mean size). VASP's r²SCAN, on the same structures, differed from 23 barriers by a mean of 0.005 eV (0.5% of their mean size). The test of a top's order left 13 voids' barriers unchanged, 12 of them in metallic glasses. Three more, in trial cells of nitrides, gave no comparison, as the repeat found a lower start. No larger cell was tried.", "the_host": {"cells": "3 periodic cells with no surface, chosen from four or five for a low energy and no strong Bragg peak, though so small a cell can be partly ordered or demixed. Learned potentials quenched them from the melt (NEP89, under 1 GPa, at about 2, 10 and 30 K/ps). The learned PET-MAD-S 1.6 annealed each briefly and kept whichever of 450 or more local disturbances, swaps of unlike atoms among them, lowered it, and r²SCAN relaxed it to about zero stress. Such a glass can still settle further, and a deposited film can be more porous, less pure or crystalline.", "atoms_in_a_cell": {"Si": 54, "Ti": 54}, "in_r²SCAN_without_spin": {"density_g_cm3": 4.21, "one_cell's_rough_bulk_modulus_GPa": 140, "states_at_the_Fermi_level_per_eV_and_atom": 0.58, "mean_Bader_charges_e": {"Si": -1.16, "Ti": 1.16}}}, "over_the_voids": {"solution_energy_eV": {"count": 6, "mean": {"r²SCAN": 0.49, "PBEsol": 0.51, "RPBE": 0.49}, "r²SCAN's_range": [-0.04, 1.09], "r²SCAN's_standard_error": 0.19, "methods'_agreement_beyond_0.05_eV": {"on_each_member's_sign": {"agree": 5, "disagree": 0, "too_close_to_tell": 1}, "on_each_pair's_order": {"agree": 12, "disagree": 0, "too_close_to_tell": 3}}}, "barrier_eV": {"count": 6, "mean": {"r²SCAN": 1.17, "PBEsol": 1.19, "RPBE": 1.1}, "r²SCAN's_range": [0.2, 1.88], "r²SCAN's_standard_error": 0.3, "methods'_agreement_beyond_0.05_eV": {"on_each_member's_sign": {"agree": 6, "disagree": 0}, "on_each_pair's_order": {"agree": 12, "disagree": 0, "too_close_to_tell": 3}}}, "top_over_the_element_eV": {"count": 6, "mean": {"r²SCAN": 1.66, "PBEsol": 1.7, "RPBE": 1.58}, "r²SCAN's_range": [0.65, 2.81], "r²SCAN's_standard_error": 0.3, "methods'_agreement_beyond_0.05_eV": {"on_each_member's_sign": {"agree": 6, "disagree": 0}, "on_each_pair's_order": {"agree": 14, "disagree": 0, "too_close_to_tell": 1}}}}, "voids": [{"cell": 1, "solution_energy_eV": {"r²SCAN": 0.28, "PBEsol": 0.4, "RPBE": 0.32}, "barrier_eV": {"r²SCAN": 0.38, "PBEsol": 0.27, "RPBE": 0.31}, "top_over_the_element_eV": {"r²SCAN": 0.65, "PBEsol": 0.67, "RPBE": 0.63}, "end_over_start_eV": {"r²SCAN": 0.18, "PBEsol": 0.13, "RPBE": 0.13}, "log10_of_the_hop's_rate_per_s": {"100 °C": {"r²SCAN": 7.8, "PBEsol": 9.2, "RPBE": 8.7, "spread": 1.4}, "400 °C": {"r²SCAN": 10.3, "PBEsol": 11.1, "RPBE": 10.8, "spread": 0.8}}, "host_settled_by_eV": {"r²SCAN": 0.14}, "in_r²SCAN": {"start's_distance_from_the_void_Å": 2.0, "at_the_start": {"neighbours": {"Si": {"count": 4, "shortest_Å": 2.39, "mean_Å": 2.46}, "Ti": {"count": 5, "shortest_Å": 2.85, "mean_Å": 3.02}}, "charge_e": 0.83, "volume_Å³": 3.2, "moment_μB": 0.0, "atoms_near": "Si -2.27 -0.63 0.40; Si 0.98 2.21 0.11; Si 2.42 0.04 -0.63; Si -0.45 -0.17 2.50; Ti 0.88 -2.63 -0.64; Ti 1.00 1.34 -2.31; Si -1.28 -2.70 0.56; Ti -1.43 -1.86 -1.95; Ti -1.34 2.54 -1.03; Si -1.55 0.59 -2.66; Si 1.40 -1.10 -2.73; Ti -2.40 1.47 1.72; Si 2.65 -1.74 1.16; Ti 0.48 2.15 2.80"}, "host_atoms_displaced_over_1_Å_at_the_start": {"Si": 1, "Ti": 3}, "rise_in_the_cell's_pressure_on_insertion_GPa": 1.43, "estimated_change_at_a_relaxed_volume_eV": {"solution_energy": -0.1, "barrier": 0.05}, "at_the_top": {"neighbours": {"Si": {"count": 5, "shortest_Å": 2.27, "mean_Å": 2.39}, "Ti": {"count": 3, "shortest_Å": 2.57, "mean_Å": 2.7}}, "charge_e": 0.81, "volume_Å³": 2.8, "moment_μB": 0.0, "atoms_near": "Si 0.96 -0.52 -1.99; Si -0.76 1.92 -1.04; Si -2.08 -0.71 0.92; Si 1.32 -2.07 -0.04; Si 1.82 1.62 0.57; Ti 0.41 -1.09 2.29; Ti -1.18 1.75 1.64; Ti -0.77 -2.35 -1.43; Si -2.56 -0.44 -1.52; Ti 1.68 2.21 -1.92; Ti 3.31 -0.37 -0.98; Ti -0.69 0.85 -3.40"}, "moving_most_across_the_top": "the guest", "at_the_end": {"neighbours": {"Si": {"count": 4, "shortest_Å": 2.36, "mean_Å": 2.41}, "Ti": {"count": 6, "shortest_Å": 2.54, "mean_Å": 2.97}}, "charge_e": 0.81, "volume_Å³": 2.9, "moment_μB": 0.0}, "jump_Å": 2.9, "neighbours_left_behind": 7, "other_atoms_that_moved_over_1_Å": ["Si 1.7", "Si 1.5"], "band": [[0.0, 0.0], [0.5, 0.04], [0.9, 0.12], [1.1, 0.1], [1.3, 0.04], [1.5, 0.11], [1.7, 0.22], [2.1, 0.37], [2.5, 0.25], [2.9, 0.14]], "other_bands'_tops_eV": ["0.37", "1.73 (unfinished)", "1.81 (unfinished)"], "moved_with_spin": false, "rise_in_the_cell's_pressure_from_start_to_top_GPa": -0.42}}, {"cell": 1, "solution_energy_eV": {"r²SCAN": 0.36, "PBEsol": 0.37, "RPBE": 0.37}, "barrier_eV": {"r²SCAN": 1.13, "PBEsol": 1.33, "RPBE": 1.05}, "top_over_the_element_eV": {"r²SCAN": 1.48, "PBEsol": 1.7, "RPBE": 1.42}, "end_over_start_eV": {"r²SCAN": 0.76, "PBEsol": 0.81, "RPBE": 0.66}, "log10_of_the_hop's_rate_per_s": {"100 °C": {"r²SCAN": -2.3, "PBEsol": -5.0, "RPBE": -1.2, "spread": 3.8}, "400 °C": {"r²SCAN": 4.7, "PBEsol": 3.2, "RPBE": 5.3, "spread": 2.1}}, "in_r²SCAN": {"start's_distance_from_the_void_Å": 0.4, "at_the_start": {"neighbours": {"Si": {"count": 6, "shortest_Å": 2.26, "mean_Å": 2.48}, "Ti": {"count": 5, "shortest_Å": 2.5, "mean_Å": 2.87}}, "charge_e": 0.81, "volume_Å³": 2.8, "moment_μB": 0.0, "atoms_near": "Si -1.86 1.15 -0.59; Si 1.85 1.51 -0.50; Si 0.71 -0.04 -2.37; Si -0.38 2.24 1.00; Ti -0.45 -2.35 -0.73; Si -1.03 -1.09 2.04; Ti 1.54 0.50 2.04; Si 1.16 -1.99 1.39; Ti 2.44 -1.11 -0.81; Ti -0.03 2.54 -1.91; Ti -2.95 -1.37 0.20; Ti -1.82 0.10 -2.86"}, "host_atoms_displaced_over_1_Å_at_the_start": {}, "rise_in_the_cell's_pressure_on_insertion_GPa": 0.89, "estimated_change_at_a_relaxed_volume_eV": {"solution_energy": -0.03, "barrier": -0.08}, "at_the_top": {"neighbours": {"Si": {"count": 4, "shortest_Å": 2.13, "mean_Å": 2.26}, "Ti": {"count": 5, "shortest_Å": 2.43, "mean_Å": 2.83}}, "charge_e": 0.79, "volume_Å³": 2.7, "moment_μB": 0.0, "atoms_near": "Si -1.90 -0.87 0.37; Si 2.16 0.40 -0.15; Si -0.74 0.87 2.05; Si 0.85 -1.31 -1.78; Ti 0.55 1.35 -1.95; Ti 1.43 -0.49 2.33; Ti -1.71 -1.14 -2.10; Ti 1.09 2.66 0.78; Ti -0.30 -3.04 0.05; Ti -2.77 1.47 -1.12; Ti 2.64 -2.39 -0.47"}, "moving_most_across_the_top": "the guest", "at_the_end": {"neighbours": {"Si": {"count": 3, "shortest_Å": 2.26, "mean_Å": 2.36}, "Ti": {"count": 6, "shortest_Å": 2.36, "mean_Å": 2.73}}, "charge_e": 0.8, "volume_Å³": 2.8, "moment_μB": 0.0}, "jump_Å": 3.06, "neighbours_left_behind": 8, "other_atoms_that_moved_over_1_Å": ["Si 1.3"], "band": [[0.0, 0.0], [0.1, 0.12], [0.2, 0.46], [0.2, 0.52], [0.5, 0.86], [1.0, 1.12], [1.6, 1.21], [2.4, 1.01], [2.8, 0.98], [3.1, 0.96]], "other_bands'_tops_eV": ["1.48", "1.96", "1.01 (to no well)", "1.54 (unfinished)", "1.90 (unfinished)"], "moved_with_spin": false, "rise_in_the_cell's_pressure_from_start_to_top_GPa": 0.81}}, {"cell": 2, "solution_energy_eV": {"r²SCAN": -0.04, "PBEsol": 0.02, "RPBE": 0.02}, "barrier_eV": {"r²SCAN": 1.88, "PBEsol": 1.83, "RPBE": 1.74}, "top_over_the_element_eV": {"r²SCAN": 1.84, "PBEsol": 1.85, "RPBE": 1.76}, "end_over_start_eV": {"r²SCAN": 1.09, "PBEsol": 1.12, "RPBE": 1.06}, "log10_of_the_hop's_rate_per_s": {"100 °C": {"r²SCAN": -12.5, "PBEsol": -11.9, "RPBE": -10.6, "spread": 1.9}, "400 °C": {"r²SCAN": -0.9, "PBEsol": -0.6, "RPBE": 0.1, "spread": 1.0}}, "in_r²SCAN": {"start's_distance_from_the_void_Å": 0.3, "at_the_start": {"neighbours": {"Si": {"count": 4, "shortest_Å": 2.29, "mean_Å": 2.33}, "Ti": {"count": 6, "shortest_Å": 2.6, "mean_Å": 2.96}}, "charge_e": 0.81, "volume_Å³": 2.8, "moment_μB": 0.0, "atoms_near": "Si 1.64 -0.64 1.47; Si 0.75 -0.90 -1.98; Si -1.70 -1.53 0.60; Si -1.55 1.75 -0.49; Ti 0.21 1.86 1.80; Ti -1.84 -0.76 -1.75; Ti 0.55 1.76 -2.28; Si 1.94 2.30 -0.26; Si 2.47 -1.84 -0.40; Ti -2.67 0.56 1.56; Ti -0.32 -1.55 2.74; Ti 0.09 -3.16 -0.78; Ti 3.07 0.36 -1.32"}, "host_atoms_displaced_over_1_Å_at_the_start": {}, "rise_in_the_cell's_pressure_on_insertion_GPa": 0.79, "estimated_change_at_a_relaxed_volume_eV": {"solution_energy": -0.02, "barrier": -0.04}, "at_the_top": {"neighbours": {"Si": {"count": 2, "shortest_Å": 2.29, "mean_Å": 2.34}, "Ti": {"count": 5, "shortest_Å": 2.52, "mean_Å": 2.73}}, "charge_e": 0.81, "volume_Å³": 3.2, "moment_μB": 0.0, "atoms_near": "Si 0.35 1.19 -1.93; Si 0.55 -2.26 0.56; Ti -0.63 -0.47 2.39; Ti -2.19 1.07 -1.06; Ti 2.30 0.45 1.53; Ti 0.25 -2.03 -1.96; Ti -0.44 2.36 1.52; Si -0.57 3.11 -0.87; Ti -2.17 -2.52 0.28; Ti 1.94 2.67 -0.58; Si -2.81 1.20 1.44; Si -2.35 -1.47 -2.17"}, "moving_most_across_the_top": "the guest", "at_the_end": {"neighbours": {"Si": {"count": 4, "shortest_Å": 2.37, "mean_Å": 2.55}, "Ti": {"count": 6, "shortest_Å": 2.46, "mean_Å": 2.79}}, "charge_e": 0.81, "volume_Å³": 2.9, "moment_μB": 0.0}, "jump_Å": 3.15, "neighbours_left_behind": 5, "other_atoms_that_moved_over_1_Å": ["Ti 1.1", "Ti 1.0"], "band": [[0.0, 0.0], [0.1, 0.1], [0.1, 0.41], [0.3, 0.83], [0.6, 1.22], [1.1, 1.46], [1.7, 1.72], [2.3, 1.84], [2.7, 1.58], [3.0, 1.2], [3.1, 1.08]], "other_bands'_tops_eV": ["1.98", "2.07", "2.29", "2.48 (unfinished)", "2.48 (unfinished)", "2.56 (unfinished)"], "moved_with_spin": false, "rise_in_the_cell's_pressure_from_start_to_top_GPa": 0.53}}, {"cell": 2, "took_the_site_of_a_host_atom": "Si", "solution_energy_eV": {"r²SCAN": 1.09, "PBEsol": 1.09, "RPBE": 1.03}, "barrier_eV": {"r²SCAN": 1.72, "PBEsol": 1.81, "RPBE": 1.65}, "top_over_the_element_eV": {"r²SCAN": 2.81, "PBEsol": 2.9, "RPBE": 2.68}, "end_over_start_eV": {"r²SCAN": 0.72, "PBEsol": 0.81, "RPBE": 0.79}, "log10_of_the_hop's_rate_per_s": {"100 °C": {"r²SCAN": -10.3, "PBEsol": -11.5, "RPBE": -9.4, "spread": 2.1}, "400 °C": {"r²SCAN": 0.3, "PBEsol": -0.4, "RPBE": 0.8, "spread": 1.2}}, "in_r²SCAN": {"start's_distance_from_the_void_Å": 1.9, "at_the_start": {"neighbours": {"Si": {"count": 4, "shortest_Å": 2.23, "mean_Å": 2.36}, "Ti": {"count": 7, "shortest_Å": 2.66, "mean_Å": 2.95}}, "charge_e": 0.8, "volume_Å³": 2.9, "moment_μB": 0.0, "atoms_near": "Si -1.29 -1.22 1.35; Si 1.30 0.80 -1.75; Si -1.09 0.07 -2.16; Si 1.40 0.25 2.04; Ti 1.61 2.10 0.33; Ti 2.56 -0.96 0.04; Ti -0.86 2.51 -1.13; Ti -2.89 0.55 -0.19; Ti -0.98 1.31 2.62; Ti 0.99 -1.56 -2.52; Ti 0.05 -3.16 -0.47; Si 1.20 -2.49 1.78"}, "host_atoms_displaced_over_1_Å_at_the_start": {"Si": 2}, "rise_in_the_cell's_pressure_on_insertion_GPa": 1.14, "estimated_change_at_a_relaxed_volume_eV": {"solution_energy": -0.05, "barrier": -0.04}, "at_the_top": {"neighbours": {"Si": {"count": 4, "shortest_Å": 2.37, "mean_Å": 2.56}, "Ti": {"count": 5, "shortest_Å": 2.38, "mean_Å": 2.72}}, "charge_e": 0.8, "volume_Å³": 3.0, "moment_μB": 0.0, "atoms_near": "Si 1.91 -0.80 1.15; Si -0.59 -0.67 2.20; Ti -2.12 -0.94 -0.55; Ti 1.05 2.16 -0.30; Ti 1.91 -1.06 -1.52; Si -0.89 2.17 1.33; Si -0.14 -2.76 -0.34; Ti -1.03 0.79 -2.51; Si -0.58 -1.67 -2.54; Si 1.45 1.19 -2.48; Ti 1.06 1.15 2.91; Si -3.11 1.23 1.14; Si -0.97 3.09 -1.50; Si 2.86 1.78 1.25"}, "moving_most_across_the_top": "the guest", "at_the_end": {"neighbours": {"Si": {"count": 4, "shortest_Å": 2.18, "mean_Å": 2.27}, "Ti": {"count": 7, "shortest_Å": 2.68, "mean_Å": 2.93}}, "charge_e": 0.79, "volume_Å³": 2.7, "moment_μB": 0.0}, "jump_Å": 4.68, "neighbours_left_behind": 9, "other_atoms_that_moved_over_1_Å": ["Si 1.1"], "band": [[0.0, 0.0], [0.2, 0.04], [1.2, 1.17], [2.1, 1.62], [2.5, 1.79], [3.1, 1.84], [3.6, 1.7], [4.0, 1.73], [4.4, 1.32], [4.7, 0.85], [4.7, 0.79]], "band's_warnings": ["neb_end_point"], "other_bands'_tops_eV": ["1.85", "1.85", "1.85", "2.11", "2.21"], "moved_with_spin": false, "rise_in_the_cell's_pressure_from_start_to_top_GPa": 0.39}}, {"cell": 3, "solution_energy_eV": {"r²SCAN": 0.24, "PBEsol": 0.26, "RPBE": 0.2}, "barrier_eV": {"r²SCAN": 1.72, "PBEsol": 1.61, "RPBE": 1.64}, "top_over_the_element_eV": {"r²SCAN": 1.96, "PBEsol": 1.87, "RPBE": 1.84}, "end_over_start_eV": {"r²SCAN": 1.27, "PBEsol": 1.25, "RPBE": 1.23}, "log10_of_the_hop's_rate_per_s": {"100 °C": {"r²SCAN": -10.3, "PBEsol": -8.8, "RPBE": -9.3, "spread": 1.5}, "400 °C": {"r²SCAN": 0.3, "PBEsol": 1.1, "RPBE": 0.9, "spread": 0.8}}, "in_r²SCAN": {"start's_distance_from_the_void_Å": 0.7, "at_the_start": {"neighbours": {"Si": {"count": 4, "shortest_Å": 2.3, "mean_Å": 2.39}, "Ti": {"count": 8, "shortest_Å": 2.53, "mean_Å": 2.9}}, "charge_e": 0.8, "volume_Å³": 2.8, "moment_μB": 0.0, "atoms_near": "Si 1.00 1.22 -1.67; Si -2.11 0.75 -0.55; Si 0.63 -1.67 -1.62; Ti -0.70 -0.33 2.41; Si 1.82 -0.01 1.80; Ti 1.15 2.22 0.91; Ti 2.69 -0.33 -0.61; Ti 1.11 -2.38 0.96; Ti -2.02 -1.88 -0.53; Ti -1.35 -0.11 -2.86; Ti -1.55 2.20 1.65; Ti -1.09 2.68 -1.59"}, "host_atoms_displaced_over_1_Å_at_the_start": {"Si": 1}, "rise_in_the_cell's_pressure_on_insertion_GPa": 1.1, "estimated_change_at_a_relaxed_volume_eV": {"solution_energy": -0.04, "barrier": 0.0}, "at_the_top": {"neighbours": {"Si": {"count": 2, "shortest_Å": 2.21, "mean_Å": 2.24}, "Ti": {"count": 5, "shortest_Å": 2.19, "mean_Å": 2.54}}, "charge_e": 0.77, "volume_Å³": 2.8, "moment_μB": 0.0, "atoms_near": "Ti 2.16 0.10 -0.33; Si -1.98 0.22 0.94; Si 0.16 -1.26 -1.88; Ti 0.23 -1.28 2.07; Ti -1.79 0.71 -1.58; Ti -0.37 2.28 1.17; Si 0.83 1.05 -2.53; Ti -1.23 -2.69 0.04; Si -0.84 0.77 3.12; Ti 1.88 -2.74 -0.62; Si 2.21 2.51 0.69; Si -0.95 3.12 -1.26; Si 2.72 -0.25 2.20; Si -3.24 -1.24 -0.50"}, "moving_most_across_the_top": "the guest", "at_the_end": {"neighbours": {"Si": {"count": 3, "shortest_Å": 2.24, "mean_Å": 2.4}, "Ti": {"count": 6, "shortest_Å": 2.46, "mean_Å": 2.68}}, "charge_e": 0.79, "volume_Å³": 2.9, "moment_μB": 0.0}, "jump_Å": 3.82, "neighbours_left_behind": 10, "other_atoms_that_moved_over_1_Å": ["Si 1.0"], "band": [[0.0, 0.0], [0.1, 0.22], [0.3, 0.33], [0.7, 0.52], [1.1, 0.78], [1.7, 1.09], [2.2, 1.51], [2.9, 1.7], [3.3, 1.61], [3.7, 1.38], [3.8, 1.29]], "other_bands'_tops_eV": ["1.71", "1.72", "2.70 (unfinished)", "2.70 (unfinished)"], "moved_with_spin": false, "rise_in_the_cell's_pressure_from_start_to_top_GPa": -0.04}}, {"cell": 3, "solution_energy_eV": {"r²SCAN": 1.04, "PBEsol": 0.91, "RPBE": 0.97}, "barrier_eV": {"r²SCAN": 0.2, "PBEsol": 0.32, "RPBE": 0.2}, "top_over_the_element_eV": {"r²SCAN": 1.24, "PBEsol": 1.22, "RPBE": 1.17}, "end_over_start_eV": {"r²SCAN": -0.06, "PBEsol": 0.12, "RPBE": -0.02}, "log10_of_the_hop's_rate_per_s": {"100 °C": {"r²SCAN": 10.2, "PBEsol": 8.6, "RPBE": 10.2, "spread": 1.6}, "400 °C": {"r²SCAN": 11.7, "PBEsol": 10.8, "RPBE": 11.6, "spread": 0.9}}, "in_r²SCAN": {"start's_distance_from_the_void_Å": 0.5, "at_the_start": {"neighbours": {"Si": {"count": 4, "shortest_Å": 2.39, "mean_Å": 2.57}, "Ti": {"count": 6, "shortest_Å": 2.35, "mean_Å": 2.75}}, "charge_e": 0.8, "volume_Å³": 2.9, "moment_μB": 0.0, "atoms_near": "Ti 0.95 2.09 -0.50; Si 1.84 -1.42 -0.54; Ti 0.23 -0.38 2.39; Si -0.04 -0.98 -2.27; Ti -2.20 -0.11 -1.25; Ti -0.43 -2.63 -0.18; Si -2.14 -1.13 1.17; Si -1.65 2.18 0.19; Si 1.72 1.60 1.95; Si -0.40 1.41 -2.74; Ti 2.15 0.44 -2.37; Ti 3.26 0.29 0.47; Si -1.86 0.95 2.71"}, "host_atoms_displaced_over_1_Å_at_the_start": {}, "rise_in_the_cell's_pressure_on_insertion_GPa": 0.8, "estimated_change_at_a_relaxed_volume_eV": {"solution_energy": -0.02, "barrier": -0.03}, "at_the_top": {"neighbours": {"Si": {"count": 4, "shortest_Å": 2.33, "mean_Å": 2.48}, "Ti": {"count": 4, "shortest_Å": 2.32, "mean_Å": 2.63}}, "charge_e": 0.81, "volume_Å³": 2.9, "moment_μB": 0.0, "cell's_moment_μB": 0.7, "atoms_near": "Ti 0.88 -1.15 1.81; Si -1.08 1.95 -0.71; Ti 1.50 1.53 -1.20; Si -1.63 -1.79 0.61; Si -1.30 0.19 2.13; Ti -1.71 -0.57 -1.78; Si 1.97 1.11 1.31; Si 2.21 -1.77 -0.95; Si 0.48 -1.34 -2.70; Ti 0.08 -3.12 -0.78; Ti 0.66 3.27 0.82; Si 0.15 0.95 -3.42"}, "moving_most_across_the_top": "the guest", "at_the_end": {"neighbours": {"Si": {"count": 3, "shortest_Å": 2.12, "mean_Å": 2.23}, "Ti": {"count": 6, "shortest_Å": 2.42, "mean_Å": 2.71}}, "charge_e": 0.78, "volume_Å³": 2.7, "moment_μB": 0.0}, "jump_Å": 2.09, "neighbours_left_behind": 6, "other_atoms_that_moved_over_1_Å": [], "band": [[0.0, 0.0], [0.1, 0.03], [0.2, 0.04], [0.5, 0.11], [1.1, 0.25], [1.5, 0.16], [2.1, -0.04]], "other_bands'_tops_eV": ["0.25", "0.47", "0.50 (unfinished)"], "moved_with_spin": false, "rise_in_the_cell's_pressure_from_start_to_top_GPa": 0.38}}], "run_times": ["a search for paths on the learned potential PET-MAD-S 1.6 (109 atoms): 2,552 s on 16 vCPUs (Intel Xeon).", "r²SCAN relaxations and elastic bands in our DFT code, for a guest in a void, 15 runs (109 atoms): 23 to 84 s each on one H100.", "searches for saddles and their ends with a learned potential, and not DFT, 7 runs (109 atoms): 42 to 153 s each on one shared H100.", "a search for paths on the learned potential PET-MAD-S 1.6 (109 atoms): 1,615 s on 4 vCPUs (AMD EPYC).", "searches for lower electronic states, and single points in r²SCAN, PBEsol and RPBE, in our DFT code, 8 runs (108 to 109 atoms): 35 to 123 s each on one H100.", "r²SCAN relaxation of an element's crystal in our DFT code (1 atoms): 8 s on 8 vCPUs (AMD EPYC).", "PBEsol relaxation of an element's crystal in our DFT code (1 atoms): 7 s on 8 vCPUs (AMD EPYC).", "RPBE relaxation of an element's crystal in our DFT code (1 atoms): 6 s on 8 vCPUs (AMD EPYC).", "searches for lower electronic states, and single points in r²SCAN, PBEsol and RPBE, in our DFT code, 2 runs (108 atoms): 31 to 33 s each on one H200."]}